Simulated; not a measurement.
{"formula": "Al2Te5", "space_group": "C2/m", "property": "large polarons", "method": {"name": "r²SCAN+rVV10, by Fröhlich's model and Feynman's solution of it, from the band masses, the Born charges and the vibrations at Γ, with the response to a field in r²SCAN", "program": "dft", "known_error": "In our tests on six simple semiconductors and halides, the electrons' coupling lay within 20% of the value that follows from measurements in five (listed by Devreese, arXiv:cond-mat/0004497) and was half of it in CuCl (whose measured phonon we took from memory), and holes, edges of d or f bands and compounds of Pb, Bi or Po weren't tested."}, "notes": ["Spin–orbit coupling is left out. Where the edge is made of the p, d or f levels of Te, it can change a mass severalfold, and the other values change with the mass.", "Masses are in electron masses, at the polar phonons' energy from each band edge, and α is the Fröhlich coupling. The model leaves out short-range forces, which can trap a carrier whatever its α.", "Here k is in the reciprocal vectors of the cell that is given.", "The remaining notes are on the crystal's structure and ground state.", "Without spin–orbit coupling, a narrow gap in r²SCAN+rVV10 of a compound of Sb, Te, Hg or Tl can be too wide as well as too narrow."], "caution": "Some of these results are doubtful; see the notes after them.", "structure": {"cell": {"a": 13.706, "b": 4.168, "c": 9.944, "beta": 126.8}, "sites": [["Al", "4i", 0.3726, 0, 0.5972], ["Te", "2a", 0, 0, 0], ["Te", "4i", 0.182, 0, 0.607], ["Te", "4i", 0.4116, 0, 0.1242]], "relaxed_in": "r²SCAN+rVV10", "starting_structure": "a calculated one from the Materials Project"}, "values": {"electron_frohlich_coupling": 0.978, "electron_polaron_binding_meV": 17, "electron_polaron_mass_m_e": 0.54, "hole_frohlich_coupling": null, "hole_polaron_binding_meV": null, "hole_polaron_mass_m_e": null, "mean_longitudinal_polar_phonon_meV": 17}, "ground_state": {"method": "r²SCAN+rVV10", "program": "dft", "energy_above_hull_meV_per_atom": 0, "magnetic_order": "none"}, "notes_on_the_results": {"notes": ["ε∞ is 10.02 and ε₀ is 24.1, and 1/ε∞ − 1/ε₀, as a mean over directions, is 0.0485. The longitudinal polar modes that screen most lie between 10 and 43 meV. One mean stands for them only roughly.", "Electrons, at the zone-boundary point k = (1, 0, −0.5): the conductivity mass is 0.43, and α uses ⟨√m⟩² = 0.51. Summed over the polar modes, α is 0.98, and with a mean phonon of 17 meV the length √(ħ/2mω) is 20.9 Å. The polaron is bound by 17.0 meV, and its mass is 0.54. With the band's anisotropy, the coupling is taken to add to the polaron's mass as α = 1.24 would in a round band. By direction and band, the masses run from about 0.30 to 2.4 or more, so one mass stands for them only roughly.", "Holes, at the zone-boundary point k = (0, 0, 0.5): the conductivity mass is 0.61, and α uses ⟨√m⟩² = 0.69. Summed over the polar modes, α is 1.15, and with a mean phonon of 17 meV the length √(ħ/2mω) is 18.2 Å. The polaron is bound by 19.5 meV, and its mass is 0.79. With the band's anisotropy, the coupling is taken to add to the polaron's mass as α = 1.43 would in a round band. By direction and band, the masses run from about 0.39 to 2.5 or more, so one mass stands for them only roughly. None of these numbers for the holes counts as a value, since in r²SCAN+rVV10 another valley, or a flat stretch of the band, lies within 0.05 eV of their edge, and the model leaves that out.", "With so narrow a calculated gap, ε∞ and a light band's mass can be far off, and the polarons' values with them."]}, "run_times": {"this_property": ["r²SCAN+rVV10 finite-difference Γ-point phonons with their ground state (7 atoms, 81 k-points): 3.4 min on 16 vCPUs (Intel Xeon).", "r²SCAN DFPT permittivity and Born charges with their ground state (7 atoms, 81 k-points, 160-point k-mesh for the field's response in a reduced basis): 93 s on 16 vCPUs (AMD EPYC).", "r²SCAN+rVV10 single point with band energies, 2 runs (7 atoms, 48 k-points, bands at 105 k-points): 7 to 21 s each on 16 vCPUs.", "r²SCAN+rVV10 single point with band energies, 2 runs (7 atoms, 48 k-points): 7 s (bands at 9 k-points) and 7 s (bands at 15 k-points) on 4 vCPUs (AMD EPYC).", "Together these used 88 vCPU-minutes."]}}